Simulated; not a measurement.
{"formula": "RhPb", "space_group": "P6/mmm", "property": "relaxed structure and ground state", "method": {"name": "PBE", "program": "VASP 6.6.1", "in_general": "The crystal is relaxed with density functional theory in VASP, a plane-wave PAW code, using PBE, a GGA functional, with spin. DFT starts from a learned potential's guess (PET-MAD or PET-OMat) where that lies near the starting structure, and from the starting structure too where the guess goes far. A few collinear magnetic orders are tried wherever a moment survives, and the relaxation keeps the starting symmetry unless such an order lowers it. All this is at 0 K, for perfectly ordered crystals, without zero-point energy, spin–orbit coupling, a Hubbard U or long-range dispersion forces. VASP gives the energies, forces and stresses, and our own optimiser moves the atoms and the cell, with the stress corrected for the finite cutoff."}, "values": {"volume_Å3_per_atom": 21.61, "density_g_per_cm3": 11.91, "formation_energy_eV_per_atom": -0.058, "band_gap_eV": 0.0, "magnetic_order": "none"}, "structure": {"cell": {"a": 5.754, "c": 4.522}, "sites": [["Rh", "3f", 0.5, 0, 0], ["Pb", "1a", 0, 0, 0], ["Pb", "2d", "1/3", "2/3", 0.5]], "relaxed_in": "PBE", "starting_structure": "a measured one from the Crystallography Open Database", "before_relaxation": {"space_group": "P6/mmm", "cell": {"a": 5.678, "c": 4.428}, "sites": [["Rh", "3f", 0.5, 0, 0], ["Pb", "1a", 0, 0, 0], ["Pb", "2d", "1/3", "2/3", 0.5]]}}, "measured": ["Measured at an unlisted temperature: a = 5.678 Å and c = 4.428 Å (Zeitschrift für Metallkunde 63, 751, 1972; COD 1537877). The relaxed volume is 4.9% larger."], "notes_on_the_results": {"notes": ["Relaxed RhPb: space group P6/mmm, 6 atoms in the primitive cell, 21.61 Å³ per atom, 11.91 g/cm³", "Neighbours: Rh has 6 Pb (4 at 2.81 and 2 at 2.88 Å) and 4 Rh at 2.88 Å. Pb1 has 6 Rh at 2.88 Å. Pb2 has 6 Rh at 2.81 Å and 3 Pb at 3.32 Å.", "Formation energy: −0.058 eV per atom, from fcc Rh (space group Fm-3m) and fcc Pb (space group Fm-3m).", "Magnetism: no moments. No lower state came from starting with parallel spins.", "Band gap (PBE): none, so it is a metal. The density of states at the Fermi level, averaged over about 0.1 eV, is 0.36 per eV per atom."]}, "run_times": {"this_calculation": ["VASP, PBE single point, 4 runs (6 atoms): from 17 s (252 k-points, light settings) to 49 s (441 k-points) on 16 vCPUs, summing to 2.3 min.", "The learned potential PET-OMat, finite-difference Hessian to precondition DFT's relaxation, 2 runs (6 atoms): 8 to 11 s each on 4 vCPUs (AMD EPYC).", "VASP, PBE relaxation, 2 runs (6 atoms): 43 s (189 k-points, 2 steps) and 96 s (441 k-points, 3 steps) on 16 vCPUs (AMD EPYC).", "VASP, PBE single point with band energies (6 atoms, 441 k-points, bands at 96 k-points): 80 s on 16 vCPUs (AMD EPYC).", "Together these used 96 vCPU-minutes."]}}